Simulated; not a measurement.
{"series": "Core levels after adsorption of the compounds MF4 on amorphous Si₃N₄ with 4.3 NH₂ and 4.3 NH per nm²", "what_changes": "the central atom M", "about": "These values are gathered from the members' own records, and the series may have further members that aren't given here. A pair of members is compared in the methods that have both. The methods disagree on it if two put it in opposite orders, each by more than any stated margin, and it's otherwise too close to tell if one is within that margin. Signs are counted likewise. A percentage is null where the mean size is within the margin. Agreement between methods doesn't show that they're right.", "quantities": [{"quantity": "shift of the named atom's line from the free molecule's, in eV", "methods_and_checks": ["Plane-wave PAW DFT in VASP 6.6.1, as the difference of total energies with and without a core hole, corrected on a surface for the hole's periodic images. Each functional takes the same structure, which r²SCAN+rVV10 in our DFT code relaxed, mostly from a learned potential's proposal. Each element's binding energies are tied to one measured line, so the functionals' agreement on their size shows little, and it's their changes between members that test them. The runs have a frozen core, and on our test molecules r²SCAN's 2p shifts of Al, Si, P and S were on average 6 to 7% larger than all-electron PySCF's, by up to 0.6 eV, and some metals' were off by as large a share or more. A small shift whose initial- and final-state parts nearly cancel can be off by a larger one. A member with unlike atoms of an element gives the sort that its note names. Unless the quantity names an element, that atom can be of another element from one member to the next, as the one that binds comes first. Outside metals each face has its own zero, its vacuum level, so a change of binding energy between faces includes that of their potentials, and spectra wouldn't show it as it stands. Members can differ in their site and coverage, and their own records have the known errors."], "members": [{"member": "SiF4", "note": "2p3/2 of Si in SiF4, bonded to 4 F, and to N of the surface; counted from free SiF4's Si bonded to 4 F; its sort is unchecked against measurements", "r²SCAN": -3.66, "HSE06": -3.69, "PBEsol": -3.73}, {"member": "HfF4", "note": "4f7/2 of Hf in HfF4, bonded to 4 F, and to 2 N of the surface; counted from free HfF4's Hf bonded to 4 F; its sort is unchecked against measurements", "r²SCAN": -4.0, "HSE06": -4.06, "PBEsol": -4.07}], "agreement": {"margin": 0.1, "all methods": {"on_each_member's_sign": {"agree": 2, "disagree": 0}, "on_each_pair's_order": {"agree": 1, "disagree": 0}}, "HSE06 against r²SCAN": {"on_each_member's_sign": {"agree": 2, "disagree": 0}, "on_each_pair's_order": {"agree": 1, "disagree": 0}, "mean_difference": -0.045, "mean_absolute_difference_as_percent_of_the_mean_size": 1.2, "mean_absolute_difference_in_changes_between_members_as_percent_of_their_mean_size": 8.8}, "PBEsol against r²SCAN": {"on_each_member's_sign": {"agree": 2, "disagree": 0}, "on_each_pair's_order": {"agree": 1, "disagree": 0}, "mean_difference": -0.07, "mean_absolute_difference_as_percent_of_the_mean_size": 1.8, "mean_absolute_difference_in_changes_between_members_as_percent_of_their_mean_size": 0.0}}}, {"quantity": "F 1s binding energy from the clean face's vacuum level, in eV", "methods_and_checks": ["Plane-wave PAW DFT in VASP 6.6.1, as the difference of total energies with and without a core hole, corrected on a surface for the hole's periodic images. Each functional takes the same structure, which r²SCAN+rVV10 in our DFT code relaxed, mostly from a learned potential's proposal. Each element's binding energies are tied to one measured line, so the functionals' agreement on their size shows little, and it's their changes between members that test them. The runs have a frozen core, and on our test molecules r²SCAN's 2p shifts of Al, Si, P and S were on average 6 to 7% larger than all-electron PySCF's, by up to 0.6 eV, and some metals' were off by as large a share or more. A small shift whose initial- and final-state parts nearly cancel can be off by a larger one. A member with unlike atoms of an element gives the sort that its note names. Unless the quantity names an element, that atom can be of another element from one member to the next, as the one that binds comes first. Outside metals each face has its own zero, its vacuum level, so a change of binding energy between faces includes that of their potentials, and spectra wouldn't show it as it stands. Members can differ in their site and coverage, and their own records have the known errors."], "members": [{"member": "SiF4", "note": "1s of F in SiF4, bonded to Si; the mean of 1 at 690.13 and 3 at 690.54 in r²SCAN; its sort is unchecked against measurements", "r²SCAN": 690.44, "HSE06": 690.36, "PBEsol": 690.34}, {"member": "HfF4", "note": "1s of F in HfF4, bonded to Hf; the mean of 3 at 688.41 and 1 at 689.03 in r²SCAN; its sort is unchecked against measurements", "r²SCAN": 688.56, "HSE06": 688.48, "PBEsol": 688.56}], "agreement": {"margin": 0.1, "all methods": {"on_each_member's_sign": {"agree": 2, "disagree": 0}, "on_each_pair's_order": {"agree": 1, "disagree": 0}}, "HSE06 against r²SCAN": {"on_each_member's_sign": {"agree": 2, "disagree": 0}, "on_each_pair's_order": {"agree": 1, "disagree": 0}, "mean_difference": -0.08, "mean_absolute_difference_as_percent_of_the_mean_size": 0.0, "mean_absolute_difference_in_changes_between_members_as_percent_of_their_mean_size": 0.0}, "PBEsol against r²SCAN": {"on_each_member's_sign": {"agree": 2, "disagree": 0}, "on_each_pair's_order": {"agree": 1, "disagree": 0}, "mean_difference": -0.05, "mean_absolute_difference_as_percent_of_the_mean_size": 0.0, "mean_absolute_difference_in_changes_between_members_as_percent_of_their_mean_size": 5.3}}}, {"quantity": "shift from the substrate's own line, of a surface atom that the species has changed, in eV", "methods_and_checks": ["Plane-wave PAW DFT in VASP 6.6.1, as the difference of total energies with and without a core hole, corrected on a surface for the hole's periodic images. Each functional takes the same structure, which r²SCAN+rVV10 in our DFT code relaxed, mostly from a learned potential's proposal. Each element's binding energies are tied to one measured line, so the functionals' agreement on their size shows little, and it's their changes between members that test them. The runs have a frozen core, and on our test molecules r²SCAN's 2p shifts of Al, Si, P and S were on average 6 to 7% larger than all-electron PySCF's, by up to 0.6 eV, and some metals' were off by as large a share or more. A small shift whose initial- and final-state parts nearly cancel can be off by a larger one. A member with unlike atoms of an element gives the sort that its note names. Unless the quantity names an element, that atom can be of another element from one member to the next, as the one that binds comes first. Outside metals each face has its own zero, its vacuum level, so a change of binding energy between faces includes that of their potentials, and spectra wouldn't show it as it stands. Members can differ in their site and coverage, and their own records have the known errors."], "members": [{"member": "SiF4", "note": "1s of surface N bonded to 2 H and Si, and to Si of the species; its sort is unchecked against measurements", "r²SCAN": 2.68, "HSE06": 2.69, "PBEsol": 2.47}, {"member": "HfF4", "note": "1s of surface N bonded to 2 H and Si, and to Hf of the species; its sort is unchecked against measurements", "r²SCAN": 2.48, "HSE06": 2.48, "PBEsol": 2.28}], "agreement": {"margin": 0.1, "all methods": {"on_each_member's_sign": {"agree": 2, "disagree": 0}, "on_each_pair's_order": {"agree": 1, "disagree": 0}}, "HSE06 against r²SCAN": {"on_each_member's_sign": {"agree": 2, "disagree": 0}, "on_each_pair's_order": {"agree": 1, "disagree": 0}, "mean_difference": 0.005, "mean_absolute_difference_as_percent_of_the_mean_size": 0.2, "mean_absolute_difference_in_changes_between_members_as_percent_of_their_mean_size": 5.0}, "PBEsol against r²SCAN": {"on_each_member's_sign": {"agree": 2, "disagree": 0}, "on_each_pair's_order": {"agree": 1, "disagree": 0}, "mean_difference": -0.205, "mean_absolute_difference_as_percent_of_the_mean_size": 7.9, "mean_absolute_difference_in_changes_between_members_as_percent_of_their_mean_size": 5.0}}}]}